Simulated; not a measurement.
{"series": "Competing phases: rutile TiO₂ with 1 La for Ti and 1 M for Ti in 16 formula units, in the lowest arrangement found, stress-free", "what_changes": "M", "about": "These values are gathered from the members' own records, and the series may have further members that aren't given here. A pair of members is compared in the methods that have both. The methods disagree on it if two put it in opposite orders, each by more than any stated margin, and it's otherwise too close to tell if one is within that margin. Signs are counted likewise. A percentage is null where the mean size is within the margin. Agreement between methods doesn't show that they're right.", "quantities": [{"quantity": "the anatase phase's energy over the rutile one's, in meV per formula unit", "methods_and_checks": ["DFT in VASP at 0 K, in small ordered cells, from structures that the learned potential PET-MAD proposed. Each functional has its own relaxations, but for HSE06, which is on the r²SCAN+rVV10 structures. Of the checks against measurements that bear on such cells, r²SCAN+rVV10 passed none and missed 1, as the members' records say. A doped cell is one arrangement in one shape of cell, either of which can decide the sign of a change. Every method here puts undoped anatase, brookite and α-PbO₂-type TiO₂ below rutile, though all three are measured to lie above it."], "members": [{"member": "P", "note": "The rutile cell is partly rebuilt, since its framework has 1 bond that the ideal phase lacks. ", "r²SCAN+rVV10": -6.2, "PBEsol": -59.7, "LDA": -36.2, "HSE06": -90.5}, {"member": "Sb", "note": "As the cell repeats, its added Sb and La atoms form endless rows of sites under 4.7 Å apart. The rutile cell is partly rebuilt, since its framework has 2 bonds that the ideal phase lacks. ", "r²SCAN+rVV10": 23.4, "PBEsol": -39.8, "LDA": -7.2, "HSE06": -72.5}, {"member": "Ta", "note": "The rutile cell is partly rebuilt, since its framework has 1 bond that the ideal phase lacks. ", "r²SCAN+rVV10": 0.8, "PBEsol": -59.2, "LDA": -25.4, "HSE06": -101.2}, {"member": "V", "note": "The rutile cell is partly rebuilt, since its framework has 2 bonds that the ideal phase lacks. ", "r²SCAN+rVV10": -2.6, "PBEsol": -58.0, "LDA": -30.3, "HSE06": -95.1}], "agreement": {"margin": 1.5, "all methods": {"on_each_member's_sign": {"agree": 2, "disagree": 1, "too_close_to_tell": 1}, "on_each_pair's_order": {"agree": 3, "disagree": 3}}, "PBEsol against r²SCAN+rVV10": {"on_each_member's_sign": {"agree": 2, "disagree": 1, "too_close_to_tell": 1}, "on_each_pair's_order": {"agree": 4, "disagree": 0, "too_close_to_tell": 2}, "mean_difference": -58.0, "mean_absolute_difference_as_percent_of_the_mean_size": 703.3, "mean_absolute_difference_in_changes_between_members_as_percent_of_their_mean_size": 36.6}, "LDA against r²SCAN+rVV10": {"on_each_member's_sign": {"agree": 2, "disagree": 1, "too_close_to_tell": 1}, "on_each_pair's_order": {"agree": 6, "disagree": 0}, "mean_difference": -28.6, "mean_absolute_difference_as_percent_of_the_mean_size": 347.0, "mean_absolute_difference_in_changes_between_members_as_percent_of_their_mean_size": 16.8}, "HSE06 against r²SCAN+rVV10": {"on_each_member's_sign": {"agree": 2, "disagree": 1, "too_close_to_tell": 1}, "on_each_pair's_order": {"agree": 3, "disagree": 3}, "mean_difference": -93.7, "mean_absolute_difference_as_percent_of_the_mean_size": 1135.5, "mean_absolute_difference_in_changes_between_members_as_percent_of_their_mean_size": 61.3}}}, {"quantity": "the α-PbO₂-type phase's energy over the rutile one's, in meV per formula unit", "methods_and_checks": ["DFT in VASP at 0 K, in small ordered cells, from structures that the learned potential PET-MAD proposed. Each functional has its own relaxations, but for HSE06, which is on the r²SCAN+rVV10 structures. Of the checks against measurements that bear on such cells, r²SCAN+rVV10 passed none and missed 1, as the members' records say. A doped cell is one arrangement in one shape of cell, either of which can decide the sign of a change. Every method here puts undoped anatase, brookite and α-PbO₂-type TiO₂ below rutile, though all three are measured to lie above it."], "members": [{"member": "P", "note": "The rutile cell is partly rebuilt, since its framework has 1 bond that the ideal phase lacks. The α-PbO₂-type cell is partly rebuilt, since its framework has 2 bonds that the ideal phase lacks.", "r²SCAN+rVV10": -65.5, "PBEsol": -49.9, "LDA": -68.9, "HSE06": -40.4}, {"member": "Sb", "note": "As the cell repeats, its added Sb and La atoms form endless rows of sites under 4.7 Å apart. The rutile cell is partly rebuilt, since its framework has 2 bonds that the ideal phase lacks. The α-PbO₂-type cell is partly rebuilt, since its framework has 2 bonds that the ideal phase lacks.", "r²SCAN+rVV10": -62.3, "PBEsol": -53.6, "LDA": -62.9, "HSE06": -43.8}, {"member": "Ta", "note": "The rutile cell is partly rebuilt, since its framework has 1 bond that the ideal phase lacks. The α-PbO₂-type cell is partly rebuilt, since its framework has 3 bonds that the ideal phase lacks.", "r²SCAN+rVV10": -73.3, "PBEsol": -62.8, "LDA": -80.4, "HSE06": -49.2}, {"member": "V", "note": "The rutile cell is partly rebuilt, since its framework has 2 bonds that the ideal phase lacks. The α-PbO₂-type cell is partly rebuilt, since its framework has 2 bonds that the ideal phase lacks.", "r²SCAN+rVV10": -52.9, "PBEsol": -41.9, "LDA": -52.6, "HSE06": -32.2}], "agreement": {"margin": 1.5, "all methods": {"on_each_member's_sign": {"agree": 4, "disagree": 0}, "on_each_pair's_order": {"agree": 5, "disagree": 1}}, "PBEsol against r²SCAN+rVV10": {"on_each_member's_sign": {"agree": 4, "disagree": 0}, "on_each_pair's_order": {"agree": 5, "disagree": 1}, "mean_difference": 11.4, "mean_absolute_difference_as_percent_of_the_mean_size": 18.0, "mean_absolute_difference_in_changes_between_members_as_percent_of_their_mean_size": 32.9}, "LDA against r²SCAN+rVV10": {"on_each_member's_sign": {"agree": 4, "disagree": 0}, "on_each_pair's_order": {"agree": 6, "disagree": 0}, "mean_difference": -2.7, "mean_absolute_difference_as_percent_of_the_mean_size": 4.5, "mean_absolute_difference_in_changes_between_members_as_percent_of_their_mean_size": 38.8}, "HSE06 against r²SCAN+rVV10": {"on_each_member's_sign": {"agree": 4, "disagree": 0}, "on_each_pair's_order": {"agree": 5, "disagree": 1}, "mean_difference": 22.1, "mean_absolute_difference_as_percent_of_the_mean_size": 34.8, "mean_absolute_difference_in_changes_between_members_as_percent_of_their_mean_size": 36.0}}}]}